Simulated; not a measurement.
{"subject": "a clean grain boundary", "material": "Ta (bcc)", "boundary": "Σ3 (441)/(225)[1-10] asymmetric tilt boundary", "method": "Plane-wave PAW DFT in our DFT code, at 0 K, without vibrations or spin–orbit coupling. The cell is a periodic bicrystal of 178 atoms, with two equivalent boundaries about 13 Å apart. r²SCAN relaxed its atoms (to 0.01 eV/Å, from a shaken start in place of the program's test for saddles) and its third vector, with the other two held at r²SCAN's bulk lattice. The boundary's energy is the bicrystal's excess over the perfect crystal, on the same k-points in the plane. The work of separation is the energy to part one boundary into two faces in the same repeat, so it has no plastic work and no larger reconstruction. The faces are as the cut leaves them, and may keep part of the boundary. r²SCAN relaxed the faces on a coarser mesh, and their energy is on the bicrystal's. The values in PBEsol and RPBE are single points on r²SCAN's structures, scaled evenly to each method's own bulk volume. The bicrystal's mesh has 28 k-points, a Gaussian smearing of 0.15 eV is extrapolated to none, and the smooth cutoff's middle is 450 eV in r²SCAN, 450 eV in PBEsol and 450 eV in RPBE. The search for lower electronic states was on for these energies.", "search": "Potentials only proposed the structures. 9,185 trials, many with annealing, varied the grains' slide and the boundary's number of atoms, in repeats of up to 2 coincidence cells. Most ran on the learned potential NEP89, and the learned potential PET-MAD ranked the best. The first two searches, which were independent, ended on the same energy. r²SCAN relaxed 8 candidates, and this is the lowest that ended soundly, or the simplest within 0.003 J/m² plus 0.7% of it. The cut is the weakest that the potential found among 146 flat and wavy ones, with the two weakest compared in r²SCAN.", "lab_check": "This sort missed its lab check, of clean boundaries in metals. The median of three of our higher-energy boundaries stood for a polycrystal. The energies were measured hot, and ours are at 0 K. Works of separation are unchecked.", "our_tests": "These are of samples from all our crystals. Of 62 boundaries searched again, about three times as long and from other seeds, 4 fell by 3 to 5% in energy and no other by over 1%. In 30, grains 1.7 times as thick changed the energy by 1.3% on average (at most 6.5%), and the excess volume by 0.03 Å (10% of its mean). Relaxing 13 again, with no symmetry and the program's own tolerances and test for saddles, left 12 within 0.5%, while one grain of the other transformed. On six, VASP's r²SCAN was within 3% of our DFT code's in the work of separation, and in the energy within 4%, or 0.003 J/m² for a twin of 0.02.", "doubts": ["Some of these results are doubtful; see the notes after them."], "geometry": {"disorientation_deg": 60.0, "lower_grain's_directions": {"x": "[1-10]", "y": "[11-8]"}, "r²SCAN_lattice_constants_A": [3.305, 3.305, 3.305], "in_series": ["the misorientation of the (111) twin, on other planes through [1-10], at 25.2° (the plane's inclination to (111))"]}, "boundary_energy_J_m2": {"r²SCAN": 1.21, "PBEsol": 1.28, "RPBE": 1.112}, "work_of_separation_J_m2": {"r²SCAN": 4.57, "PBEsol": 4.61, "RPBE": 3.92}, "agreement": "The methods agree on the sign of the boundary's energy, and span 14% of r²SCAN's value. The methods agree on the sign of the work of separation, and span 15% of r²SCAN's value.", "r²SCAN_plain_faces": {"about": "r²SCAN relaxed the perfect crystal's slab, 14 Å thick or more and in its smallest repeat, at the flat cut on this plane that the potential found weakest. Where the grains' planes differ, it's the mean of their two slabs. The work to those faces is the work of that cleaving less the boundary's energy.", "work_of_cleaving_the_perfect_crystal_J_m2": 5.69, "work_of_separation_to_those_faces_J_m2": 4.48}, "r²SCAN_form": {"about": "A bond joins atoms within 3.99 Å. An atom is disturbed if its nearest shells, of twelve or more atoms, lie, as a root mean square, over a tenth of the shortest bond from their places in either grain. A hole's radius is the distance from its middle to the nearest nucleus. Counts are for one boundary.", "excess_volume_A3_per_A2": 0.23, "repeat_in_coincidence_cells": 2, "repeat's_area_A2": 125.5, "the_boundary's_plane_is": "no mirror or glide plane", "disturbed_atoms_per_nm2": 39.8, "net_bonds_missing_per_nm2": 6.4, "bonds_cut_in_separation_per_nm2": 54.2, "shortest_distances_A": {"bicrystal": {"Ta–Ta": 2.58}, "bulk": {"Ta–Ta": 2.86}}, "roomiest_hole's_radius_A": {"bicrystal": 2.2, "bulk": 1.85}}, "r²SCAN_sites": {"about": "The 12 most disturbed of the boundary's unlike sites, and then the bulk's.", "columns": ["element", "height_over_the_boundary_A", "in_each_repeat", "bonds", "shortest_bond_A", "mean_bond_A", "voronoi_volume_A3"], "rows": [["Ta", 0.18, 1, 12, 2.75, 2.9, 16.9], ["Ta", 0.04, 1, 12, 2.74, 2.94, 17.7], ["Ta", -0.9, 1, 14, 2.73, 3.09, 17.7], ["Ta", 0.02, 1, 14, 2.72, 3.09, 18.0], ["Ta", 1.08, 1, 14, 2.73, 3.1, 18.7], ["Ta", -0.77, 1, 14, 2.73, 3.11, 19.1], ["Ta", -0.4, 1, 12, 2.72, 2.91, 17.1], ["Ta", 0.56, 1, 12, 2.74, 2.92, 17.2], ["Ta", -2.0, 1, 16, 2.84, 3.2, 19.8], ["Ta", 1.3, 1, 16, 2.82, 3.24, 20.1], ["Ta", -0.38, 1, 13, 2.76, 3.08, 18.8], ["Ta", 2.77, 1, 16, 2.78, 3.2, 19.5], ["Ta", "bulk", null, 14, 2.86, 3.05, 18.0]]}, "r²SCAN_other_forms": [{"repeat_in_coincidence_cells": 2, "boundary_energy_J_m2": 1.211, "excess_volume_A3_per_A2": 0.22}, {"repeat_in_coincidence_cells": 2, "boundary_energy_J_m2": 1.254, "excess_volume_A3_per_A2": 0.18}], "r²SCAN_structure": {"about": "The relaxed bicrystal, in Cartesian Å. One boundary lies at z = 13.03, and the other at about 1.", "cell": [[9.347, 0.0, 0.0], [2.337, 13.424, 0.0], [2.425, 4.104, 26.053]], "atoms": ["Ta 3.34 4.18 0.08", "Ta 8.06 5.03 0.12", "Ta 3.56 12.70 0.55", "Ta 8.18 9.76 0.64", "Ta 3.51 9.78 0.75", "Ta 3.37 6.96 0.78", "Ta 5.93 0.56 1.03", "Ta 9.58 7.35 1.16", "Ta 6.64 7.48 1.18", "Ta 1.09 4.71 1.58", "Ta 5.62 4.99 1.60", "Ta 1.32 1.81 1.94", "Ta 7.51 2.81 1.98", "Ta 4.39 2.61 2.11", "Ta 10.67 13.40 2.36", "Ta 5.84 13.33 2.43", "Ta 10.59 10.02 2.60", "Ta 8.24 11.67 2.60", "Ta 5.81 10.10 2.64", "Ta 3.53 11.73 2.94", "Ta 8.15 5.48 3.20", "Ta 3.52 8.46 3.26", "Ta 8.19 8.55 3.32", "Ta 3.42 5.07 3.54", "Ta 10.61 6.88 3.65", "Ta 5.75 6.90 3.73", "Ta 8.25 14.07 4.12", "Ta 1.14 3.62 4.18", "Ta 5.90 3.71 4.24", "Ta 8.30 2.02 4.47", "Ta 3.46 1.99 4.61", "Ta 3.54 13.79 4.72", "Ta 10.51 12.17 4.89", "Ta 5.89 12.17 4.96", "Ta 8.20 10.57 5.19", "Ta 3.51 10.52 5.30", "Ta 10.50 8.96 5.51", "Ta 5.87 8.98 5.51", "Ta 8.19 7.24 5.78", "Ta 3.47 7.28 5.79", "Ta 10.53 5.68 6.14", "Ta 5.81 5.69 6.18", "Ta 8.15 4.12 6.37", "Ta 3.51 4.08 6.44", "Ta 5.84 2.39 6.70", "Ta 1.17 2.42 6.71", "Ta 10.53 14.25 6.94", "Ta 8.21 12.66 7.09", "Ta 5.81 14.19 7.14", "Ta 3.49 12.60 7.28", "Ta 10.51 11.00 7.51", "Ta 5.85 11.03 7.53", "Ta 8.18 9.34 7.79", "Ta 3.53 9.31 7.86", "Ta 5.88 7.73 8.05", "Ta 10.50 7.75 8.09", "Ta 8.21 6.14 8.44", "Ta 3.49 6.18 8.45", "Ta 5.81 4.44 8.72", "Ta 10.53 4.46 8.72", "Ta 8.17 2.91 8.92", "Ta 3.48 2.86 9.03", "Ta 8.13 14.68 9.26", "Ta 3.51 14.68 9.34", "Ta 10.48 13.05 9.50", "Ta 8.22 11.43 9.62", "Ta 3.39 11.40 9.76", "Ta 5.78 9.72 9.99", "Ta 10.55 9.80 10.05", "Ta 5.77 12.78 10.11", "Ta 5.94 6.52 10.50", "Ta 10.42 6.54 10.58", "Ta 8.26 8.36 10.69", "Ta 3.49 4.87 10.91", "Ta 8.16 4.96 10.97", "Ta 3.53 7.94 11.03", "Ta 10.50 15.12 11.29", "Ta 5.87 3.33 11.59", "Ta 5.78 15.18 11.62", "Ta 10.44 3.40 11.63", "Ta 8.18 13.51 11.80", "Ta 3.35 13.45 11.87", "Ta 7.30 10.82 12.12", "Ta 4.18 10.62 12.25", "Ta 10.37 11.62 12.29", "Ta 6.06 8.43 12.63", "Ta 10.59 8.71 12.65", "Ta 5.04 5.95 13.05", "Ta 2.11 6.07 13.06", "Ta 5.76 12.87 13.20", "Ta 8.32 6.47 13.44", "Ta 8.17 3.64 13.48", "Ta 3.50 3.67 13.59", "Ta 10.46 14.15 13.68", "Ta 3.62 8.40 14.11", "Ta 8.34 9.24 14.15", "Ta 7.61 14.97 14.33", "Ta 4.02 14.95 14.37", "Ta 8.25 12.17 14.46", "Ta 3.38 12.08 14.49", "Ta 10.40 4.34 14.99", "Ta 5.83 10.34 15.00", "Ta 5.99 4.31 15.03", "Ta 6.02 7.33 15.32", "Ta 10.50 7.34 15.33", "Ta 10.67 10.17 15.47", "Ta 3.55 5.61 15.80", "Ta 5.86 13.09 15.94", "Ta 10.52 12.93 15.99", "Ta 10.55 15.88 16.09", "Ta 3.52 2.60 16.27", "Ta 8.22 5.33 16.37", "Ta 8.25 8.15 16.71", "Ta 3.57 8.19 16.83", "Ta 8.18 10.97 16.97", "Ta 3.61 10.99 17.04", "Ta 12.87 13.86 17.24", "Ta 8.22 13.86 17.24", "Ta 10.51 3.26 17.56", "Ta 5.91 3.26 17.58", "Ta 5.86 6.10 17.83", "Ta 10.60 6.07 17.84", "Ta 5.95 8.99 18.07", "Ta 10.53 8.95 18.11", "Ta 5.89 11.83 18.45", "Ta 10.55 11.78 18.47", "Ta 5.88 14.64 18.73", "Ta 10.55 14.63 18.74", "Ta 3.54 4.12 18.93", "Ta 8.22 4.07 18.96", "Ta 8.22 6.92 19.28", "Ta 3.57 6.95 19.29", "Ta 3.56 9.77 19.57", "Ta 8.21 9.78 19.59", "Ta 3.55 12.64 19.85", "Ta 8.22 12.63 19.85", "Ta 12.90 15.48 20.14", "Ta 8.22 15.48 20.14", "Ta 5.89 4.90 20.43", "Ta 10.56 4.88 20.43", "Ta 5.90 7.75 20.70", "Ta 10.55 7.76 20.71", "Ta 10.54 10.57 20.99", "Ta 5.89 10.61 21.01", "Ta 5.89 13.46 21.32", "Ta 10.57 13.41 21.36", "Ta 5.89 16.32 21.55", "Ta 10.57 16.31 21.55", "Ta 3.56 5.75 21.81", "Ta 8.22 5.70 21.83", "Ta 3.58 8.58 22.17", "Ta 8.16 8.54 22.22", "Ta 3.51 11.46 22.44", "Ta 8.25 11.43 22.45", "Ta 8.20 14.27 22.71", "Ta 12.95 14.27 22.72", "Ta 5.89 3.66 23.04", "Ta 10.59 3.66 23.04", "Ta 10.50 6.54 23.24", "Ta 5.93 6.56 23.31", "Ta 10.54 9.34 23.45", "Ta 5.85 9.38 23.57", "Ta 5.89 12.20 23.91", "Ta 10.59 14.93 24.01", "Ta 5.89 15.08 24.19", "Ta 3.58 4.60 24.30", "Ta 8.25 4.44 24.34", "Ta 10.56 11.92 24.49", "Ta 3.44 7.35 24.81", "Ta 3.61 10.19 24.95", "Ta 8.09 10.19 24.96", "Ta 8.12 13.22 25.25", "Ta 8.28 7.19 25.28", "Ta 13.05 13.18 25.29", "Ta 10.73 5.44 25.80", "Ta 5.86 5.36 25.83", "Ta 12.43 16.00 25.91", "Ta 8.84 15.98 25.95"]}, "notes_on_the_results": {"doubts": ["A lower candidate was set aside, since its grains had distorted to their middles or its relaxation hadn't ended.", "The grains are distorted even in their middles (an atom's neighbours lie up to 0.31 Å from their places), so the two boundaries interact. ", "Its other forms may differ from it only in their grains' thickness.", "In r²SCAN the cleaved cell is spin-polarised."]}, "run_times": ["search for the boundary's low forms, on the learned potential NEP89 (in LAMMPS) and the learned potential PET-MAD, 4 runs: 931 to 1,241 s each on 16 vCPUs (AMD EPYC, Intel Xeon).", "r²SCAN relaxation of the bulk, in our DFT code (1 atoms): 16 s on 16 vCPUs (AMD EPYC).", "r²SCAN relaxation of one form of the boundary, with single points of it and of the perfect crystal, in our DFT code, 4 runs (178 to 180 atoms): 717 to 1,461 s each on 32 vCPUs (AMD EPYC, Intel Xeon).", "r²SCAN relaxation of one form of the boundary, with single points of it and of the perfect crystal, in our DFT code, 3 runs (91 atoms): 472 to 2,357 s each on 16 vCPUs (AMD EPYC 9R45, Intel Xeon).", "r²SCAN relaxation of one form of the boundary, with single points of it and of the perfect crystal, in our DFT code (178 atoms): 75 s on one H100.", "r²SCAN single points of the bicrystal and the perfect crystal, in our DFT code, 3 runs (178 to 180 atoms): 202 to 252 s each on one H100.", "search for the weakest cut, on the learned potential PET-MAD (178 atoms): 290 s on 16 vCPUs (AMD EPYC).", "r²SCAN relaxation and single point of the cleaved cell, in our DFT code, 4 runs (49 to 178 atoms): 52 to 1,030 s each on one H100.", "PBEsol relaxation of the bulk, in our DFT code (1 atoms): 15 s on 16 vCPUs (AMD EPYC).", "PBEsol single points of the bicrystal and the perfect crystal, in our DFT code (178 atoms): 123 s on one H100.", "PBEsol single point of the cleaved cell, in our DFT code (178 atoms): 61 s on one H100.", "RPBE relaxation of the bulk, in our DFT code (1 atoms): 19 s on 16 vCPUs (AMD EPYC).", "RPBE single points of the bicrystal and the perfect crystal, in our DFT code (178 atoms): 142 s on one H100.", "RPBE single point of the cleaved cell, in our DFT code (178 atoms): 79 s on one H100.", "search for the perfect crystal's weakest flat cut, on the learned potential PET-MAD (49 atoms): 39 s on 8 vCPUs (AMD EPYC)."]}